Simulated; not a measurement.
{"film": "porous organosilicate glass (SiCOH) with two methyl groups to three Si", "guest": "Ba", "method": "Plane-wave PAW DFT in our DFT code, at Γ, in fixed periodic cells with one added atom of the guest. Many starts were proposed by a learned potential, and r²SCAN found every structure here, with a cutoff of 330 eV, coarse grids and a held total spin. Energies are single points at those structures, with a free spin and the program's search for lower electronic states, in r²SCAN, r²SCAN+rVV10 and PBEsol at 570 eV, and in HSE06 and DD-PBE0 at 510 eV. (The cutoffs are smooth, and the program's warnings quote their upper ends, 10% higher.) Another method may prefer another site, spin or path than r²SCAN's. DD-PBE0 is PBE0 with 1/ε∞ of exact exchange, here 0.54. A full shell with a wide gap was tested for a magnetic state only in r²SCAN. There is no spin–orbit coupling, and no thermal or zero-point term. A cell's highest filled and lowest empty Kohn–Sham levels are given where they lie at the guest, shifted for its images, which can put them outside the gap.", "cells": "The film is modelled by 5 periodic cells, with no surface, which were chosen from 12 for a low energy and a wide gap. Each was built from chosen groups, with no dangling bond, by Wooten, Winer and Weaire's bond switching on our own rough springs, at a chosen 1.12 g/cm³ and around a pore about 1 nm wide, so its chemistry is assumed, and a deposited film has more defects. The learned potential PET-MAD-S 1.6 then relaxed each, with or without a brief anneal, and kept whichever of 50 or more local disturbances lowered it, and r²SCAN+rVV10 relaxed it to zero stress. This record uses 3 of them.", "check_against_measurements": "We found no measured energy of solution or charge level to check these against. Ten ions' bonds in silica, two silicate glasses and As₂Se₃ were a mean of 3.7% from those in X-ray absorption, and mostly too long, which missed our mark of 3%. The measured ions have compensating charges nearby, which these lack, and six are in a glass of another composition.", "known_errors": "Cells scatter by a median 0.14 eV, and in 10 trials another seed's first search moved the stablest energy by a mean of 0.15 eV (each about 6% of a typical one), and at worst by 0.65 eV. In cells four times as large, 9 energies at charge +1 moved by a mean of 0.02 eV (about 1%), 16 at +2 by 0.10 eV (2%), and 10 at higher charges by 0.25 eV (5%), and at worst by 0.53 eV. About a tenth of charged sites have a potential that is centred away from the guest, and can be further off. VASP's r²SCAN, at the same structures, differed from 21 energies of solution by a mean of 0.04 eV (1.5%). A search twice as hard found a site over 0.1 eV lower for 16 of 81 charges, and ended that much higher for 3. Real films have rarer and deeper sites, and other defects, than a few small cells do, and their density may differ.", "film_alone": {"atoms_in_a_cell": {"Si": 27, "C": 18, "O": 45, "H": 54}, "density_g_per_cm3": 1.29, "r²SCAN_permittivity_at_Γ_as_a_median_of_three_cells": {"static": 2.59, "optical": 1.85}, "gap_at_Γ_eV": {"r²SCAN": 6.39, "r²SCAN+rVV10": 6.26, "PBEsol": 5.65, "HSE06": 7.02, "DD-PBE0": 10.24}}, "definitions": "An energy of solution is that of moving one atom from its own crystal (bcc Ba, relaxed in each semilocal method on a dense mesh), or from the vacuum, to the lowest site found in a cell. Any electrons go to or from the middle of that method's gap. A real contact sets another Fermi level, and each eV higher adds the charge × 1 eV, so a negative energy needn't mean that the metal dissolves. A charge is the whole cell's, and needn't be the guest's oxidation state. Its images are corrected by Kumagai and Oba's scheme. Charges from 0 to +2 were tried. A learned potential relaxed over 100 starts in a cell, in its voids and its bonds, and at each charge r²SCAN relaxed the lowest few and some others. The guest replaces no atom, so a slow reaction with the film could end lower. A charge has values only if r²SCAN leaves no loose electron, hole or spin in the film in at least half of the cells, though the film's own bonds may take up or give a pair of electrons. A level under 0 or over the gap lies in a band. Two of the film's atoms count as bonded up to 0.33 Å over their covalent radii's sum, unless both are Si, Ge, B or P and they share two or more N, O or C neighbours. A bond is listed as broken or made only if their distance also changes by over 0.5 Å, and a metal's contacts with metals, Si or Ge aren't listed.", "stablest_charge_at_mid-gap": {"r²SCAN": "+2", "r²SCAN+rVV10": "+2", "PBEsol": "+2", "HSE06": "+2", "DD-PBE0": "+2"}, "its_mean_energy_of_solution_eV": {"from_its_crystal": {"r²SCAN": -1.36, "r²SCAN+rVV10": -1.63, "PBEsol": -1.24}, "from_the_free_atom": {"r²SCAN": -3.37, "r²SCAN+rVV10": -3.82, "PBEsol": -3.36, "HSE06": -3.64, "DD-PBE0": -4.81}}, "references'_moments_μB": {"an_atom_of_its_crystal": {"r²SCAN": 0.0, "r²SCAN+rVV10": 0.1, "PBEsol": 0.0}}, "mean_charge_levels_over_the_valence_edge_eV": {"r²SCAN": {"+2/0": 3.8}, "r²SCAN+rVV10": {"+2/0": 3.81}, "PBEsol": {"+2/0": 3.35}, "HSE06": {"+2/0": 4.48}, "DD-PBE0": {"+2/+1": 6.82, "+1/0": 6.82}}, "methods_agree_on": {"the_stablest_charge": true, "the_sign_from_its_crystal": true, "the_sign_from_the_free_atom": true}, "by_charge": {"0": {"mean_from_its_crystal_eV": {"r²SCAN": -0.15, "r²SCAN+rVV10": -0.27, "PBEsol": -0.19}, "mean_from_the_free_atom_eV": {"r²SCAN": -2.16, "r²SCAN+rVV10": -2.46, "PBEsol": -2.3, "HSE06": -1.7, "DD-PBE0": -1.41}, "r²SCAN_lowest_sites": {"cell 1": {"from_its_crystal_eV": -0.28, "film's_bonds_changed": {"broken": {"Si–O": 2}, "made": {"Si–Si": 1}}, "neighbours_Å": "O 2.34, O 2.39, O 3.05, O 3.21, O 3.24, O 3.29", "guest's_Bader_charge_e": 1.65, "cell's_moment_μB": 0, "atoms_within_3.6_Å_of_the_guest_xyz": "O -0.39 0.48 2.25; O 2.24 -0.56 0.64; O -2.95 -0.79 0.01; H -0.56 -0.16 -3.05; O 0.39 -3.15 -0.49; O 1.73 1.94 -1.93; O -1.68 -2.23 -1.74"}, "cell 2": {"from_its_crystal_eV": -0.09, "film's_bonds_changed": {"broken": {"Si–O": 1}}, "neighbours_Å": "O 2.44, O 2.63, O 2.67, O 2.77, O 3.11, O 3.13", "guest's_Bader_charge_e": 1.66, "cell's_moment_μB": 0, "highest_filled_level": {"over_the_film's_valence_edge_eV": 3.1, "share_on_the_guest": 0.01}, "atoms_within_3.6_Å_of_the_guest_xyz": "O -0.29 1.86 -1.55; O -2.58 -0.25 0.49; O -1.03 0.36 2.43; O 1.82 2.08 -0.16; O 2.73 0.32 1.45; O 2.27 -2.08 0.60; Si 0.94 2.81 -1.37; H -2.27 0.79 -2.38; H 0.93 -2.53 -2.11; Si -2.75 0.58 2.03; H -2.22 -0.97 -2.54"}, "cell 3": {"from_its_crystal_eV": -0.08, "film's_bonds_changed": {"broken": {"Si–O": 1}}, "neighbours_Å": "O 2.37, O 2.80, O 2.81, O 2.87, O 2.87, H 3.01, O 3.06, O 3.12", "guest's_Bader_charge_e": 1.66, "cell's_moment_μB": 0, "highest_filled_level": {"over_the_film's_valence_edge_eV": 3.01, "share_on_the_guest": 0.0}, "atoms_within_3.6_Å_of_the_guest_xyz": "O 1.16 -0.51 -2.00; O 0.38 -0.72 2.68; O 1.31 -2.29 0.97; O -1.20 -2.22 1.36; O -2.80 -0.57 0.25; H 0.14 2.99 -0.28; O 2.73 0.95 1.00; O -0.77 1.57 2.59; Si 0.24 -2.42 2.36; Si 2.59 -1.19 -2.04; O -2.93 1.32 -1.48; Si 0.26 0.66 3.48; Si -2.77 -1.89 1.25; Si -3.47 0.88 -0.03; O -2.83 1.94 1.03"}}}, "+1": {"mean_from_its_crystal_eV": {"r²SCAN": -0.72, "r²SCAN+rVV10": -0.94, "PBEsol": -0.47}, "mean_from_the_free_atom_eV": {"r²SCAN": -2.73, "r²SCAN+rVV10": -3.14, "PBEsol": -2.58, "HSE06": -2.58, "DD-PBE0": -3.11}, "r²SCAN_lowest_sites": {"cell 1": {"from_its_crystal_eV": -0.98, "charge_correction_in_that_eV": 0.54, "film's_bonds_changed": "none", "neighbours_Å": "O 2.81, O 2.83, O 2.99, O 2.99, O 3.22", "guest's_Bader_charge_e": 1.11, "cell's_moment_μB": 1.0, "guest's_Hirshfeld_moment_μB": 0.61, "atoms_within_3.6_Å_of_the_guest_xyz": "O 1.30 -0.71 -2.39; O 1.00 2.65 0.09; O 0.33 1.04 2.79; O 0.71 -1.46 2.52; O 2.46 1.38 -1.55; H -2.67 0.40 2.06; O -1.52 -2.47 1.81; H -1.63 -1.48 -2.64; O -1.02 2.93 1.67; H -0.85 -2.89 -1.88"}, "cell 2": {"from_its_crystal_eV": -0.66, "charge_correction_in_that_eV": 0.58, "film's_bonds_changed": "none", "neighbours_Å": "O 2.83, O 2.87, O 2.97, O 2.99", "guest's_Bader_charge_e": 1.1, "cell's_moment_μB": 1.0, "guest's_Hirshfeld_moment_μB": 0.65, "highest_filled_level": {"over_the_film's_valence_edge_eV": 3.77, "share_on_the_guest": 0.45}, "lowest_empty_level": {"over_the_film's_valence_edge_eV": 4.9, "share_on_the_guest": 0.56}, "atoms_within_3.6_Å_of_the_guest_xyz": "O -0.31 2.68 0.86; O -1.84 1.96 -1.00; O 2.86 -0.24 -0.75; O 2.44 0.26 1.72; Si -1.23 3.31 -0.34"}, "cell 3": {"from_its_crystal_eV": -0.53, "charge_correction_in_that_eV": 0.56, "film's_bonds_changed": "none", "neighbours_Å": "O 2.75, O 2.84, O 2.88, O 2.94, H 2.98", "guest's_Bader_charge_e": 1.07, "cell's_moment_μB": 1.0, "guest's_Hirshfeld_moment_μB": 0.65, "highest_filled_level": {"over_the_film's_valence_edge_eV": 3.91, "share_on_the_guest": 0.44}, "atoms_within_3.6_Å_of_the_guest_xyz": "O -1.84 1.87 0.81; O -1.40 0.03 2.47; O -1.46 1.84 -1.67; O 2.01 -0.36 2.11; H 2.72 -0.47 -1.13; H 2.81 1.18 -0.41; C 3.25 0.18 -0.43; Si -2.17 1.47 2.35; Si -1.99 2.87 -0.49"}}}, "+2": {"mean_from_its_crystal_eV": {"r²SCAN": -1.36, "r²SCAN+rVV10": -1.63, "PBEsol": -1.24}, "mean_from_the_free_atom_eV": {"r²SCAN": -3.37, "r²SCAN+rVV10": -3.82, "PBEsol": -3.36, "HSE06": -3.64, "DD-PBE0": -4.81}, "r²SCAN_lowest_sites": {"cell 1": {"from_its_crystal_eV": -1.87, "charge_correction_in_that_eV": 2.15, "film's_bonds_changed": "none", "neighbours_Å": "O 2.82, O 2.82, O 2.83, O 2.87, O 2.89, H 2.90, O 3.02, O 3.19, O 3.24", "guest's_Bader_charge_e": 1.72, "cell's_moment_μB": 0, "atoms_within_3.6_Å_of_the_guest_xyz": "O 1.60 0.04 2.32; O -1.55 -1.85 -1.45; O -2.60 0.55 0.96; O 0.60 -2.77 -0.41; O -0.82 0.55 2.72; H -0.94 2.38 -1.38; O 1.69 0.33 -2.48; H -1.16 1.11 -2.63; C -0.61 2.02 -2.36; O -0.78 -2.56 1.73; O 3.08 -0.89 0.44; Si 1.24 1.91 -2.56; Si 0.58 -3.25 1.17; Si 2.65 -1.17 1.98; O 1.93 2.64 -1.29; Si -0.50 -3.12 -1.61; Si -2.43 0.27 2.59"}, "cell 2": {"from_its_crystal_eV": -1.19, "charge_correction_in_that_eV": 2.17, "film's_bonds_changed": "none", "neighbours_Å": "O 2.67, O 2.78, O 2.81, O 2.89, H 2.91, O 2.98, O 3.01, O 3.12", "guest's_Bader_charge_e": 1.71, "cell's_moment_μB": 0, "lowest_empty_level": {"over_the_film's_valence_edge_eV": 3.63, "share_on_the_guest": 0.4}, "atoms_within_3.6_Å_of_the_guest_xyz": "O -2.24 -1.00 -1.07; O 2.06 -0.81 -1.69; O 2.63 0.96 0.00; O -0.20 -1.73 -2.30; H -2.25 0.95 1.59; O 1.01 2.53 -1.19; O -1.52 2.19 -1.41; O 1.18 2.52 1.41; H 1.50 -2.38 1.37; H -0.15 -3.01 1.03; H -2.44 -0.81 1.92; C -2.89 0.07 1.46; Si 2.07 2.50 0.06; Si -3.49 -0.25 -0.27; Si -1.83 -1.67 -2.54; C 0.70 -3.04 1.71; Si 3.37 0.08 -1.18"}, "cell 3": {"from_its_crystal_eV": -1.02, "charge_correction_in_that_eV": 2.12, "film's_bonds_changed": "none", "neighbours_Å": "O 2.73, O 2.85, O 2.90, H 2.93, H 2.95, O 2.97, H 2.99, O 3.00, O 3.08", "guest's_Bader_charge_e": 1.74, "cell's_moment_μB": 0, "lowest_empty_level": {"over_the_film's_valence_edge_eV": 3.39, "share_on_the_guest": 0.4}, "atoms_within_3.6_Å_of_the_guest_xyz": "O -2.50 0.95 0.54; O 2.13 1.90 0.04; O 1.33 -1.84 1.81; H 2.76 -0.53 -0.82; H 0.67 1.01 2.69; O 0.81 1.94 -2.11; H 1.80 -1.98 -1.33; O -1.99 -1.10 1.96; O -2.39 0.27 -1.93; C 2.65 -1.62 -0.75; C 1.10 2.02 2.63; Si -3.07 1.42 -0.95; Si -2.89 0.26 1.99; H 0.33 2.71 2.27"}}}}, "run_times": ["the guest's starting places, by geometry alone, 3 runs: 25 to 26 s each on 4 vCPUs (Intel Xeon).", "relaxations with a learned potential, and not DFT, 18 runs (145 atoms): 8 to 36 s each on one shared H100.", "relaxations at each charge, in r²SCAN at the searches' cutoff, in our DFT code, 3 runs (145 atoms): 2,052 to 2,450 s each on 8 vCPUs (Intel Xeon).", "single points in r²SCAN, then r²SCAN+rVV10, then PBEsol, with the search for lower states, in our DFT code, 12 runs (144 to 145 atoms): 53 to 643 s each on 8 vCPUs (AMD EPYC, AMD EPYC 9755, Intel Xeon).", "single points in HSE06, then DD-PBE0, with the search for lower states, in our DFT code, 3 runs (144 atoms): 16 to 21 s each on one H200.", "single points in HSE06, then DD-PBE0, with the search for lower states, in our DFT code, 9 runs (145 atoms): 16 to 40 s each on one H100.", "relaxations of the film with the guest taken out, in r²SCAN at the searches' cutoff, in our DFT code, 3 runs (144 atoms): 384 to 517 s each on 4 vCPUs (AMD EPYC, AMD EPYC 9755).", "single points in r²SCAN, with the search for lower states, in our DFT code, 2 runs (144 atoms): 42 to 133 s each on 8 vCPUs (AMD EPYC, AMD EPYC 9755).", "relaxations at each charge, in r²SCAN at the searches' cutoff, in our DFT code (145 atoms): 186 s on 4 vCPUs (AMD EPYC).", "the free atom in r²SCAN, in our DFT code (1 atoms): 441 s on 8 vCPUs (AMD EPYC).", "the free atom in r²SCAN+rVV10, in our DFT code (1 atoms): 303 s on 8 vCPUs (AMD EPYC).", "the free atom in PBEsol, in our DFT code (1 atoms): 15 s on 8 vCPUs (AMD EPYC).", "the free atom in HSE06, in our DFT code (1 atoms): 33 s on 8 vCPUs (AMD EPYC).", "the free atom in DD-PBE0, in our DFT code (1 atoms): 138 s on 8 vCPUs (Intel Xeon).", "the guest's own crystal, relaxed in r²SCAN, in our DFT code (1 atoms): 53 s on 8 vCPUs (AMD EPYC).", "the guest's own crystal, relaxed in r²SCAN+rVV10, in our DFT code (1 atoms): 241 s on 8 vCPUs (AMD EPYC).", "the guest's own crystal, relaxed in PBEsol, in our DFT code (1 atoms): 17 s on 8 vCPUs (AMD EPYC)."]}